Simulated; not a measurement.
{"series": "the step X• + HF → X–F + H (X is the site's own atom), at the dangling bonds in a stack of SiO₂ on Si(110)", "what_changes": "the site", "about": "These values are gathered from the members' own records, and the series may have further members that aren't given here. A pair of members is compared in the methods that have both. The methods disagree on it if two put it in opposite orders, each by more than any stated margin, and it's otherwise too close to tell if one is within that margin. Signs are counted likewise. A percentage is null where the mean size is within the margin. Agreement between methods doesn't show that they're right.", "quantities": [{"quantity": "the barrier from the start, in eV", "methods_and_checks": ["Plane-wave PAW DFT, with waves that fade out about a cutoff of 510 eV and end at 561, the one k-point (¼, ¼, ¼) and 0.01 eV of Gaussian smearing. A learned potential proposed each route, and r²SCAN and HSE06 each relaxed its ends and its elastic band, unless a member's note says otherwise. The other hybrids are single points on HSE06's path, and the other functionals on r²SCAN's. Each member has its own lowest route, so the partner atoms can differ, as well as what the series changes. A route has a start and an end. Each is this route's own local minimum, with the reactants or the products side by side, and their lowest form can lie well under it. A site alone was relaxed once from the clean stack's structure, with no search for lower forms. Against 10 measured activation energies of H₂'s reaction with dangling bonds and of the H's loss, with zero-point terms, HSE06 was 0.35 eV off on average (16% of their size). That missed our marks, but beat predicting no change between like cases. The others' mean misses were: HISS 0.36 eV (17%), r²SCAN 0.39 eV (18%). At the Si and Ge of a channel, its barriers counted from H₂ in the gas were on average 0.33 eV too low (21%), and its energies to free an H atom 0.48 eV too high (18%). Some of the measured barriers count from H₂ dissolved in the oxide, which could move that first error by 0.1 eV (6%) either way. Those are all in Si, SiGe, SiC or SiO₂, and no other material's, passivant's or step's energy was checked."], "members": [{"member": "a dangling bond on Si, backed by three O, at H127, 4.3 Å into the amorphous SiO₂ from interface 2, Si(110) under SiO₂", "note": "In HSE06 and r²SCAN the H that is given off ends bonded to O164, and not as a free atom. In HSE06 and r²SCAN an atom over 5 Å away moves by over 0.4 Å between the ends, so the energies may include a change in the stack itself. In r²SCAN another route's start, with the reactants placed otherwise, lies 0.16 eV under this one's, so the barrier from there is that much higher.", "HSE06": 0.37, "HISS": 0.54, "LC-ωPBE": 0.64, "r²SCAN": 0.26, "r²SCAN+rVV10": 0.25, "RPBE": 0.07}, {"member": "a dangling bond on Si, backed by three Si (a centre of the Pb family), at H121, 0.9 Å into the Si from interface 1, Si(110) under SiO₂", "note": "In HSE06 and r²SCAN the H that is given off ends bonded to Si99, and not as a free atom.", "HSE06": 1.06, "HISS": 1.2, "LC-ωPBE": 1.21, "r²SCAN": 1.03, "r²SCAN+rVV10": 1.03, "RPBE": 0.92}, {"member": "a dangling bond on Si, backed by three Si (a centre of the Pb family), at H124, 0.7 Å into the Si from interface 2, Si(110) under SiO₂", "note": "In HSE06 and r²SCAN the H that is given off ends bonded to Si11, and not as a free atom. In HSE06 and r²SCAN the program warned that an end may lie above its minimum, which would make the barrier from it too low. In HSE06 the path passes a well of at least 0.46 eV, so it is more than one step, and only one of its tops was climbed. In HSE06 the path dips at least 0.46 eV under its start on that side of the top, so the barrier from that dip is higher. In r²SCAN the path passes a well of at least 0.41 eV, so it is more than one step, and only one of its tops was climbed. In r²SCAN the path dips at least 0.41 eV under its start on that side of the top, so the barrier from that dip is higher.", "HSE06": 0.78, "HISS": 0.89, "LC-ωPBE": 0.86, "r²SCAN": 0.68, "r²SCAN+rVV10": 0.68, "RPBE": 0.6}, {"member": "a dangling bond on Si, backed by two O and one Si, at H123, 1.4 Å into the amorphous SiO₂ from interface 1, Si(110) under SiO₂", "note": "In HSE06 and r²SCAN the H that is given off ends bonded to Si113, and not as a free atom. In HSE06 the path from the start has to climb at least 0.74 eV out of a well past the top, which is more than its barrier. So no rate is given that way. In HSE06 the path passes a well of at least 0.74 eV, so it is more than one step, and only one of its tops was climbed. In r²SCAN the path from the start has to climb at least 0.73 eV out of a well past the top, which is more than its barrier. So no rate is given that way. In r²SCAN the path passes a well of at least 0.73 eV, so it is more than one step, and only one of its tops was climbed.", "HSE06": 0.21, "HISS": 0.3, "LC-ωPBE": 0.47, "r²SCAN": 0.18, "r²SCAN+rVV10": 0.17, "RPBE": 0.07}], "agreement": {"margin": 0.05, "all methods": {"on_each_member's_sign": {"agree": 4, "disagree": 0}, "on_each_pair's_order": {"agree": 5, "disagree": 0, "too_close_to_tell": 1}}, "HISS against HSE06": {"on_each_member's_sign": {"agree": 4, "disagree": 0}, "on_each_pair's_order": {"agree": 6, "disagree": 0}, "mean_difference": 0.127, "mean_absolute_difference_as_percent_of_the_mean_size": 21.1, "mean_absolute_difference_in_changes_between_members_as_percent_of_their_mean_size": 9.1}, "LC-ωPBE against HSE06": {"on_each_member's_sign": {"agree": 4, "disagree": 0}, "on_each_pair's_order": {"agree": 6, "disagree": 0}, "mean_difference": 0.19, "mean_absolute_difference_as_percent_of_the_mean_size": 31.4, "mean_absolute_difference_in_changes_between_members_as_percent_of_their_mean_size": 23.0}, "r²SCAN against HSE06": {"on_each_member's_sign": {"agree": 4, "disagree": 0}, "on_each_pair's_order": {"agree": 6, "disagree": 0}, "mean_difference": -0.0675, "mean_absolute_difference_as_percent_of_the_mean_size": 11.2, "mean_absolute_difference_in_changes_between_members_as_percent_of_their_mean_size": 10.5}, "r²SCAN+rVV10 against HSE06": {"on_each_member's_sign": {"agree": 4, "disagree": 0}, "on_each_pair's_order": {"agree": 6, "disagree": 0}, "mean_difference": -0.0725, "mean_absolute_difference_as_percent_of_the_mean_size": 12.0, "mean_absolute_difference_in_changes_between_members_as_percent_of_their_mean_size": 11.1}, "RPBE against HSE06": {"on_each_member's_sign": {"agree": 4, "disagree": 0}, "on_each_pair's_order": {"agree": 5, "disagree": 0, "too_close_to_tell": 1}, "mean_difference": -0.19, "mean_absolute_difference_as_percent_of_the_mean_size": 31.4, "mean_absolute_difference_in_changes_between_members_as_percent_of_their_mean_size": 17.6}}}, {"quantity": "the top's height over the separated reactants, with the site neutral, any molecule in the gas and any carrier at the band edge of Si, in eV", "methods_and_checks": ["Plane-wave PAW DFT, with waves that fade out about a cutoff of 510 eV and end at 561, the one k-point (¼, ¼, ¼) and 0.01 eV of Gaussian smearing. A learned potential proposed each route, and r²SCAN and HSE06 each relaxed its ends and its elastic band, unless a member's note says otherwise. The other hybrids are single points on HSE06's path, and the other functionals on r²SCAN's. Each member has its own lowest route, so the partner atoms can differ, as well as what the series changes. A route has a start and an end. Each is this route's own local minimum, with the reactants or the products side by side, and their lowest form can lie well under it. A site alone was relaxed once from the clean stack's structure, with no search for lower forms. Against 10 measured activation energies of H₂'s reaction with dangling bonds and of the H's loss, with zero-point terms, HSE06 was 0.35 eV off on average (16% of their size). That missed our marks, but beat predicting no change between like cases. The others' mean misses were: HISS 0.36 eV (17%), r²SCAN 0.39 eV (18%). At the Si and Ge of a channel, its barriers counted from H₂ in the gas were on average 0.33 eV too low (21%), and its energies to free an H atom 0.48 eV too high (18%). Some of the measured barriers count from H₂ dissolved in the oxide, which could move that first error by 0.1 eV (6%) either way. Those are all in Si, SiGe, SiC or SiO₂, and no other material's, passivant's or step's energy was checked."], "members": [{"member": "a dangling bond on Si, backed by three O, at H127, 4.3 Å into the amorphous SiO₂ from interface 2, Si(110) under SiO₂", "note": "In HSE06 and r²SCAN the H that is given off ends bonded to O164, and not as a free atom. In HSE06 and r²SCAN an atom over 5 Å away moves by over 0.4 Å between the ends, so the energies may include a change in the stack itself. In r²SCAN another route's start, with the reactants placed otherwise, lies 0.16 eV under this one's, so the barrier from there is that much higher.", "HSE06": 0.6, "HISS": 0.76, "LC-ωPBE": 0.9, "r²SCAN": 0.32, "r²SCAN+rVV10": 0.16, "RPBE": 0.64}, {"member": "a dangling bond on Si, backed by three Si (a centre of the Pb family), at H121, 0.9 Å into the Si from interface 1, Si(110) under SiO₂", "note": "In HSE06 and r²SCAN the H that is given off ends bonded to Si99, and not as a free atom.", "HSE06": 1.19, "HISS": 1.31, "LC-ωPBE": 1.37, "r²SCAN": 0.97, "r²SCAN+rVV10": 0.81, "RPBE": 1.33}, {"member": "a dangling bond on Si, backed by three Si (a centre of the Pb family), at H124, 0.7 Å into the Si from interface 2, Si(110) under SiO₂", "note": "In HSE06 and r²SCAN the H that is given off ends bonded to Si11, and not as a free atom. In HSE06 and r²SCAN the program warned that an end may lie above its minimum, which would make the barrier from it too low. In HSE06 the path passes a well of at least 0.46 eV, so it is more than one step, and only one of its tops was climbed. In HSE06 the path dips at least 0.46 eV under its start on that side of the top, so the barrier from that dip is higher. In r²SCAN the path passes a well of at least 0.41 eV, so it is more than one step, and only one of its tops was climbed. In r²SCAN the path dips at least 0.41 eV under its start on that side of the top, so the barrier from that dip is higher.", "HSE06": 1.23, "HISS": 1.32, "LC-ωPBE": 1.36, "r²SCAN": 0.95, "r²SCAN+rVV10": 0.79, "RPBE": 1.48}, {"member": "a dangling bond on Si, backed by two O and one Si, at H123, 1.4 Å into the amorphous SiO₂ from interface 1, Si(110) under SiO₂", "note": "In HSE06 and r²SCAN the H that is given off ends bonded to Si113, and not as a free atom. In HSE06 the path from the start has to climb at least 0.74 eV out of a well past the top, which is more than its barrier. So no rate is given that way. In HSE06 the path passes a well of at least 0.74 eV, so it is more than one step, and only one of its tops was climbed. In r²SCAN the path from the start has to climb at least 0.73 eV out of a well past the top, which is more than its barrier. So no rate is given that way. In r²SCAN the path passes a well of at least 0.73 eV, so it is more than one step, and only one of its tops was climbed.", "HSE06": 0.23, "HISS": 0.31, "LC-ωPBE": 0.44, "r²SCAN": 0.01, "r²SCAN+rVV10": -0.15, "RPBE": 0.46}], "agreement": {"margin": 0.05, "all methods": {"on_each_member's_sign": {"agree": 3, "disagree": 1}, "on_each_pair's_order": {"agree": 5, "disagree": 0, "too_close_to_tell": 1}}, "HISS against HSE06": {"on_each_member's_sign": {"agree": 4, "disagree": 0}, "on_each_pair's_order": {"agree": 5, "disagree": 0, "too_close_to_tell": 1}, "mean_difference": 0.113, "mean_absolute_difference_as_percent_of_the_mean_size": 13.8, "mean_absolute_difference_in_changes_between_members_as_percent_of_their_mean_size": 7.5}, "LC-ωPBE against HSE06": {"on_each_member's_sign": {"agree": 4, "disagree": 0}, "on_each_pair's_order": {"agree": 5, "disagree": 0, "too_close_to_tell": 1}, "mean_difference": 0.205, "mean_absolute_difference_as_percent_of_the_mean_size": 25.2, "mean_absolute_difference_in_changes_between_members_as_percent_of_their_mean_size": 15.0}, "r²SCAN against HSE06": {"on_each_member's_sign": {"agree": 3, "disagree": 0, "too_close_to_tell": 1}, "on_each_pair's_order": {"agree": 5, "disagree": 0, "too_close_to_tell": 1}, "mean_difference": -0.25, "mean_absolute_difference_as_percent_of_the_mean_size": 30.8, "mean_absolute_difference_in_changes_between_members_as_percent_of_their_mean_size": 6.7}, "r²SCAN+rVV10 against HSE06": {"on_each_member's_sign": {"agree": 3, "disagree": 1}, "on_each_pair's_order": {"agree": 5, "disagree": 0, "too_close_to_tell": 1}, "mean_difference": -0.41, "mean_absolute_difference_as_percent_of_the_mean_size": 50.5, "mean_absolute_difference_in_changes_between_members_as_percent_of_their_mean_size": 6.7}, "RPBE against HSE06": {"on_each_member's_sign": {"agree": 4, "disagree": 0}, "on_each_pair's_order": {"agree": 5, "disagree": 0, "too_close_to_tell": 1}, "mean_difference": 0.165, "mean_absolute_difference_as_percent_of_the_mean_size": 20.3, "mean_absolute_difference_in_changes_between_members_as_percent_of_their_mean_size": 20.1}}}, {"quantity": "the reaction energy between the separated reactants and products, in eV", "methods_and_checks": ["Plane-wave PAW DFT, with waves that fade out about a cutoff of 510 eV and end at 561, the one k-point (¼, ¼, ¼) and 0.01 eV of Gaussian smearing. A learned potential proposed each route, and r²SCAN and HSE06 each relaxed its ends and its elastic band, unless a member's note says otherwise. The other hybrids are single points on HSE06's path, and the other functionals on r²SCAN's. Each member has its own lowest route, so the partner atoms can differ, as well as what the series changes. A route has a start and an end. Each is this route's own local minimum, with the reactants or the products side by side, and their lowest form can lie well under it. A site alone was relaxed once from the clean stack's structure, with no search for lower forms. Against 10 measured activation energies of H₂'s reaction with dangling bonds and of the H's loss, with zero-point terms, HSE06 was 0.35 eV off on average (16% of their size). That missed our marks, but beat predicting no change between like cases. The others' mean misses were: HISS 0.36 eV (17%), r²SCAN 0.39 eV (18%). At the Si and Ge of a channel, its barriers counted from H₂ in the gas were on average 0.33 eV too low (21%), and its energies to free an H atom 0.48 eV too high (18%). Some of the measured barriers count from H₂ dissolved in the oxide, which could move that first error by 0.1 eV (6%) either way. Those are all in Si, SiGe, SiC or SiO₂, and no other material's, passivant's or step's energy was checked."], "members": [{"member": "a dangling bond on Si, backed by three O, at H127, 4.3 Å into the amorphous SiO₂ from interface 2, Si(110) under SiO₂", "note": "In HSE06 and r²SCAN the H that is given off ends bonded to O164, and not as a free atom. In HSE06 and r²SCAN an atom over 5 Å away moves by over 0.4 Å between the ends, so the energies may include a change in the stack itself. In r²SCAN another route's start, with the reactants placed otherwise, lies 0.16 eV under this one's, so the barrier from there is that much higher.", "HSE06": -0.96, "HISS": -1.12, "LC-ωPBE": -1.04, "r²SCAN": -1.03, "r²SCAN+rVV10": -1.1, "RPBE": -0.58}, {"member": "a dangling bond on Si, backed by three Si (a centre of the Pb family), at H121, 0.9 Å into the Si from interface 1, Si(110) under SiO₂", "note": "In HSE06 and r²SCAN the H that is given off ends bonded to Si99, and not as a free atom.", "HSE06": 0.33, "HISS": 0.23, "LC-ωPBE": 0.18, "r²SCAN": 0.25, "r²SCAN+rVV10": 0.18, "RPBE": 0.54}, {"member": "a dangling bond on Si, backed by three Si (a centre of the Pb family), at H124, 0.7 Å into the Si from interface 2, Si(110) under SiO₂", "note": "In HSE06 and r²SCAN the H that is given off ends bonded to Si11, and not as a free atom. In HSE06 and r²SCAN the program warned that an end may lie above its minimum, which would make the barrier from it too low. In HSE06 the path passes a well of at least 0.46 eV, so it is more than one step, and only one of its tops was climbed. In HSE06 the path dips at least 0.46 eV under its start on that side of the top, so the barrier from that dip is higher. In r²SCAN the path passes a well of at least 0.41 eV, so it is more than one step, and only one of its tops was climbed. In r²SCAN the path dips at least 0.41 eV under its start on that side of the top, so the barrier from that dip is higher.", "HSE06": 0.6, "HISS": 0.49, "LC-ωPBE": 0.46, "r²SCAN": 0.49, "r²SCAN+rVV10": 0.4, "RPBE": 0.92}, {"member": "a dangling bond on Si, backed by two O and one Si, at H123, 1.4 Å into the amorphous SiO₂ from interface 1, Si(110) under SiO₂", "note": "In HSE06 and r²SCAN the H that is given off ends bonded to Si113, and not as a free atom. In HSE06 the path from the start has to climb at least 0.74 eV out of a well past the top, which is more than its barrier. So no rate is given that way. In HSE06 the path passes a well of at least 0.74 eV, so it is more than one step, and only one of its tops was climbed. In r²SCAN the path from the start has to climb at least 0.73 eV out of a well past the top, which is more than its barrier. So no rate is given that way. In r²SCAN the path passes a well of at least 0.73 eV, so it is more than one step, and only one of its tops was climbed.", "HSE06": -0.58, "HISS": -0.74, "LC-ωPBE": -0.74, "r²SCAN": -0.69, "r²SCAN+rVV10": -0.77, "RPBE": -0.21}], "agreement": {"margin": 0.05, "all methods": {"on_each_member's_sign": {"agree": 4, "disagree": 0}, "on_each_pair's_order": {"agree": 6, "disagree": 0}}, "HISS against HSE06": {"on_each_member's_sign": {"agree": 4, "disagree": 0}, "on_each_pair's_order": {"agree": 6, "disagree": 0}, "mean_difference": -0.133, "mean_absolute_difference_as_percent_of_the_mean_size": 21.5, "mean_absolute_difference_in_changes_between_members_as_percent_of_their_mean_size": 4.1}, "LC-ωPBE against HSE06": {"on_each_member's_sign": {"agree": 4, "disagree": 0}, "on_each_pair's_order": {"agree": 6, "disagree": 0}, "mean_difference": -0.133, "mean_absolute_difference_as_percent_of_the_mean_size": 21.5, "mean_absolute_difference_in_changes_between_members_as_percent_of_their_mean_size": 4.5}, "r²SCAN against HSE06": {"on_each_member's_sign": {"agree": 4, "disagree": 0}, "on_each_pair's_order": {"agree": 6, "disagree": 0}, "mean_difference": -0.0925, "mean_absolute_difference_as_percent_of_the_mean_size": 15.0, "mean_absolute_difference_in_changes_between_members_as_percent_of_their_mean_size": 2.7}, "r²SCAN+rVV10 against HSE06": {"on_each_member's_sign": {"agree": 4, "disagree": 0}, "on_each_pair's_order": {"agree": 6, "disagree": 0}, "mean_difference": -0.17, "mean_absolute_difference_as_percent_of_the_mean_size": 27.5, "mean_absolute_difference_in_changes_between_members_as_percent_of_their_mean_size": 3.9}, "RPBE against HSE06": {"on_each_member's_sign": {"agree": 4, "disagree": 0}, "on_each_pair's_order": {"agree": 6, "disagree": 0}, "mean_difference": 0.32, "mean_absolute_difference_as_percent_of_the_mean_size": 51.8, "mean_absolute_difference_in_changes_between_members_as_percent_of_their_mean_size": 10.0}}}, {"quantity": "the reverse barrier, in eV", "methods_and_checks": ["Plane-wave PAW DFT, with waves that fade out about a cutoff of 510 eV and end at 561, the one k-point (¼, ¼, ¼) and 0.01 eV of Gaussian smearing. A learned potential proposed each route, and r²SCAN and HSE06 each relaxed its ends and its elastic band, unless a member's note says otherwise. The other hybrids are single points on HSE06's path, and the other functionals on r²SCAN's. Each member has its own lowest route, so the partner atoms can differ, as well as what the series changes. A route has a start and an end. Each is this route's own local minimum, with the reactants or the products side by side, and their lowest form can lie well under it. A site alone was relaxed once from the clean stack's structure, with no search for lower forms. Against 10 measured activation energies of H₂'s reaction with dangling bonds and of the H's loss, with zero-point terms, HSE06 was 0.35 eV off on average (16% of their size). That missed our marks, but beat predicting no change between like cases. The others' mean misses were: HISS 0.36 eV (17%), r²SCAN 0.39 eV (18%). At the Si and Ge of a channel, its barriers counted from H₂ in the gas were on average 0.33 eV too low (21%), and its energies to free an H atom 0.48 eV too high (18%). Some of the measured barriers count from H₂ dissolved in the oxide, which could move that first error by 0.1 eV (6%) either way. Those are all in Si, SiGe, SiC or SiO₂, and no other material's, passivant's or step's energy was checked."], "members": [{"member": "a dangling bond on Si, backed by three Si (a centre of the Pb family), at H121, 0.9 Å into the Si from interface 1, Si(110) under SiO₂", "note": "In HSE06 and r²SCAN the H that is given off ends bonded to Si99, and not as a free atom.", "HSE06": 1.19, "HISS": 1.29, "LC-ωPBE": 1.29, "r²SCAN": 1.23, "r²SCAN+rVV10": 1.2, "RPBE": 1.14}, {"member": "a dangling bond on Si, backed by three Si (a centre of the Pb family), at H124, 0.7 Å into the Si from interface 2, Si(110) under SiO₂", "note": "In HSE06 and r²SCAN the H that is given off ends bonded to Si11, and not as a free atom. In HSE06 and r²SCAN the program warned that an end may lie above its minimum, which would make the barrier from it too low. In HSE06 the path passes a well of at least 0.46 eV, so it is more than one step, and only one of its tops was climbed. In HSE06 the path dips at least 0.46 eV under its start on that side of the top, so the barrier from that dip is higher. In r²SCAN the path passes a well of at least 0.41 eV, so it is more than one step, and only one of its tops was climbed. In r²SCAN the path dips at least 0.41 eV under its start on that side of the top, so the barrier from that dip is higher.", "HSE06": 1.01, "HISS": 1.13, "LC-ωPBE": 1.14, "r²SCAN": 1.04, "r²SCAN+rVV10": 1.03, "RPBE": 0.93}, {"member": "a dangling bond on Si, backed by two O and one Si, at H123, 1.4 Å into the amorphous SiO₂ from interface 1, Si(110) under SiO₂", "note": "In HSE06 and r²SCAN the H that is given off ends bonded to Si113, and not as a free atom. In HSE06 the path from the start has to climb at least 0.74 eV out of a well past the top, which is more than its barrier. So no rate is given that way. In HSE06 the path passes a well of at least 0.74 eV, so it is more than one step, and only one of its tops was climbed. In r²SCAN the path from the start has to climb at least 0.73 eV out of a well past the top, which is more than its barrier. So no rate is given that way. In r²SCAN the path passes a well of at least 0.73 eV, so it is more than one step, and only one of its tops was climbed.", "HSE06": 1.32, "HISS": 1.46, "LC-ωPBE": 1.48, "r²SCAN": 1.39, "r²SCAN+rVV10": 1.35, "RPBE": 1.16}], "agreement": {"margin": 0.05, "all methods": {"on_each_member's_sign": {"agree": 3, "disagree": 0}, "on_each_pair's_order": {"agree": 2, "disagree": 0, "too_close_to_tell": 1}}, "HISS against HSE06": {"on_each_member's_sign": {"agree": 3, "disagree": 0}, "on_each_pair's_order": {"agree": 3, "disagree": 0}, "mean_difference": 0.12, "mean_absolute_difference_as_percent_of_the_mean_size": 10.2, "mean_absolute_difference_in_changes_between_members_as_percent_of_their_mean_size": 12.9}, "LC-ωPBE against HSE06": {"on_each_member's_sign": {"agree": 3, "disagree": 0}, "on_each_pair's_order": {"agree": 3, "disagree": 0}, "mean_difference": 0.13, "mean_absolute_difference_as_percent_of_the_mean_size": 11.1, "mean_absolute_difference_in_changes_between_members_as_percent_of_their_mean_size": 19.4}, "r²SCAN against HSE06": {"on_each_member's_sign": {"agree": 3, "disagree": 0}, "on_each_pair's_order": {"agree": 3, "disagree": 0}, "mean_difference": 0.0467, "mean_absolute_difference_as_percent_of_the_mean_size": 4.0, "mean_absolute_difference_in_changes_between_members_as_percent_of_their_mean_size": 12.9}, "r²SCAN+rVV10 against HSE06": {"on_each_member's_sign": {"agree": 3, "disagree": 0}, "on_each_pair's_order": {"agree": 3, "disagree": 0}, "mean_difference": 0.02, "mean_absolute_difference_as_percent_of_the_mean_size": 1.7, "mean_absolute_difference_in_changes_between_members_as_percent_of_their_mean_size": 6.5}, "RPBE against HSE06": {"on_each_member's_sign": {"agree": 3, "disagree": 0}, "on_each_pair's_order": {"agree": 2, "disagree": 0, "too_close_to_tell": 1}, "mean_difference": -0.0967, "mean_absolute_difference_as_percent_of_the_mean_size": 8.2, "mean_absolute_difference_in_changes_between_members_as_percent_of_their_mean_size": 35.5}}}, {"quantity": "the reaction energy, in eV", "methods_and_checks": ["Plane-wave PAW DFT, with waves that fade out about a cutoff of 510 eV and end at 561, the one k-point (¼, ¼, ¼) and 0.01 eV of Gaussian smearing. A learned potential proposed each route, and r²SCAN and HSE06 each relaxed its ends and its elastic band, unless a member's note says otherwise. The other hybrids are single points on HSE06's path, and the other functionals on r²SCAN's. Each member has its own lowest route, so the partner atoms can differ, as well as what the series changes. A route has a start and an end. Each is this route's own local minimum, with the reactants or the products side by side, and their lowest form can lie well under it. A site alone was relaxed once from the clean stack's structure, with no search for lower forms. Against 10 measured activation energies of H₂'s reaction with dangling bonds and of the H's loss, with zero-point terms, HSE06 was 0.35 eV off on average (16% of their size). That missed our marks, but beat predicting no change between like cases. The others' mean misses were: HISS 0.36 eV (17%), r²SCAN 0.39 eV (18%). At the Si and Ge of a channel, its barriers counted from H₂ in the gas were on average 0.33 eV too low (21%), and its energies to free an H atom 0.48 eV too high (18%). Some of the measured barriers count from H₂ dissolved in the oxide, which could move that first error by 0.1 eV (6%) either way. Those are all in Si, SiGe, SiC or SiO₂, and no other material's, passivant's or step's energy was checked."], "members": [{"member": "a dangling bond on Si, backed by three Si (a centre of the Pb family), at H121, 0.9 Å into the Si from interface 1, Si(110) under SiO₂", "note": "In HSE06 and r²SCAN the H that is given off ends bonded to Si99, and not as a free atom.", "HSE06": -0.13, "HISS": -0.09, "LC-ωPBE": -0.08, "r²SCAN": -0.2, "r²SCAN+rVV10": -0.17, "RPBE": -0.22}, {"member": "a dangling bond on Si, backed by three Si (a centre of the Pb family), at H124, 0.7 Å into the Si from interface 2, Si(110) under SiO₂", "note": "In HSE06 and r²SCAN the H that is given off ends bonded to Si11, and not as a free atom. In HSE06 and r²SCAN the program warned that an end may lie above its minimum, which would make the barrier from it too low. In HSE06 the path passes a well of at least 0.46 eV, so it is more than one step, and only one of its tops was climbed. In HSE06 the path dips at least 0.46 eV under its start on that side of the top, so the barrier from that dip is higher. In r²SCAN the path passes a well of at least 0.41 eV, so it is more than one step, and only one of its tops was climbed. In r²SCAN the path dips at least 0.41 eV under its start on that side of the top, so the barrier from that dip is higher.", "HSE06": -0.23, "HISS": -0.24, "LC-ωPBE": -0.28, "r²SCAN": -0.36, "r²SCAN+rVV10": -0.36, "RPBE": -0.33}, {"member": "a dangling bond on Si, backed by two O and one Si, at H123, 1.4 Å into the amorphous SiO₂ from interface 1, Si(110) under SiO₂", "note": "In HSE06 and r²SCAN the H that is given off ends bonded to Si113, and not as a free atom. In HSE06 the path from the start has to climb at least 0.74 eV out of a well past the top, which is more than its barrier. So no rate is given that way. In HSE06 the path passes a well of at least 0.74 eV, so it is more than one step, and only one of its tops was climbed. In r²SCAN the path from the start has to climb at least 0.73 eV out of a well past the top, which is more than its barrier. So no rate is given that way. In r²SCAN the path passes a well of at least 0.73 eV, so it is more than one step, and only one of its tops was climbed.", "HSE06": -1.11, "HISS": -1.16, "LC-ωPBE": -1.02, "r²SCAN": -1.21, "r²SCAN+rVV10": -1.18, "RPBE": -1.08}], "agreement": {"margin": 0.05, "all methods": {"on_each_member's_sign": {"agree": 3, "disagree": 0}, "on_each_pair's_order": {"agree": 3, "disagree": 0}}, "HISS against HSE06": {"on_each_member's_sign": {"agree": 3, "disagree": 0}, "on_each_pair's_order": {"agree": 3, "disagree": 0}, "mean_difference": -0.00667, "mean_absolute_difference_as_percent_of_the_mean_size": 6.8, "mean_absolute_difference_in_changes_between_members_as_percent_of_their_mean_size": 9.2}, "LC-ωPBE against HSE06": {"on_each_member's_sign": {"agree": 3, "disagree": 0}, "on_each_pair's_order": {"agree": 3, "disagree": 0}, "mean_difference": 0.03, "mean_absolute_difference_as_percent_of_the_mean_size": 12.9, "mean_absolute_difference_in_changes_between_members_as_percent_of_their_mean_size": 14.3}, "r²SCAN against HSE06": {"on_each_member's_sign": {"agree": 3, "disagree": 0}, "on_each_pair's_order": {"agree": 3, "disagree": 0}, "mean_difference": -0.1, "mean_absolute_difference_as_percent_of_the_mean_size": 20.4, "mean_absolute_difference_in_changes_between_members_as_percent_of_their_mean_size": 6.1}, "r²SCAN+rVV10 against HSE06": {"on_each_member's_sign": {"agree": 3, "disagree": 0}, "on_each_pair's_order": {"agree": 3, "disagree": 0}, "mean_difference": -0.08, "mean_absolute_difference_as_percent_of_the_mean_size": 16.3, "mean_absolute_difference_in_changes_between_members_as_percent_of_their_mean_size": 9.2}, "RPBE against HSE06": {"on_each_member's_sign": {"agree": 3, "disagree": 0}, "on_each_pair's_order": {"agree": 3, "disagree": 0}, "mean_difference": -0.0533, "mean_absolute_difference_as_percent_of_the_mean_size": 15.0, "mean_absolute_difference_in_changes_between_members_as_percent_of_their_mean_size": 13.3}}}]}